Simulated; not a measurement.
{"formula": "ZnZrF6", "space_group": "R-3", "property": "spin–orbit splittings at the band edges", "method": {"name": "r²SCAN with spin–orbit coupling", "program": "dft", "known_error": "In our tests on 11 semiconductors with no atom heavier than tellurium, r²SCAN's split-off energies were typically 5% under the measured ones (in Carrier and Wei, arXiv:cond-mat/0403409), while its gaps are usually too narrow, and its spin splittings have had only one test against measurement (Sakano et al., arXiv:1205.3005)."}, "notes": ["The bands, and so the gap, were made self-consistent with spin–orbit coupling, with no atom moved.", "The crystal has an inversion, which with time reversal keeps every level twofold, so no band's spins are split.", "Coordinates of k are in the reciprocal axes of the conventional cell.", "The remaining notes are on the crystal's structure and ground state.", "The gap of a halide in r²SCAN is typically 25 to 35% too narrow, by our tests."], "caution": "Some of these results are doubtful; see the notes after them.", "values": {"r²SCAN_gap_without_the_coupling_eV": 6.62, "r²SCAN_gap_with_the_coupling_eV": 6.61, "valence_top_at": "zone-boundary point k = (0.5, 0, 0.5)", "conduction_bottom_at": "zone-boundary point k = (0, 0.5, 1)", "valence_spin_splitting_meV": 0, "valence_spin_splitting_coefficient_α_eV_Å": 0, "conduction_spin_splitting_meV": 0, "conduction_spin_splitting_coefficient_α_eV_Å": 0}, "structure": {"cell": {"a": 5.379, "c": 14.042}, "sites": [["Zn", "3a", 0, 0, 0], ["Zr", "3b", 0, 0, 0.5], ["F", "18f", 0.0004, 0.4009, 0.7503]], "relaxed_in": "r²SCAN", "starting_structure": "a calculated one from the Open Quantum Materials Database"}, "ground_state": {"method": "r²SCAN", "program": "dft", "energy_above_hull_meV_per_atom": 15, "magnetic_order": "none"}, "notes_on_the_results": {"notes": ["Without the coupling, the conduction edge at the zone-boundary point k = (0, 0.5, 1) has three levels within 273 meV. With it, the second pair of levels there lies 239 meV higher than the first, and the third 318 meV higher. The closest fit to one threefold level has a split-off energy of 105 meV, with the reverse of the coupling's sign in p orbitals. That doesn't count as a value, since unrelated levels can fit an energy so far under their spread by chance.", "Without the coupling, the valence edge isn't a threefold level that lies clear of the other bands, so it gets no split-off energy."]}, "run_times": {"this_property": ["r²SCAN+SOC single point with band energies (8 atoms, 98 k-points, with a search for the band edges over many further k-points): 8 s on 16 vCPUs (AMD EPYC)."]}}